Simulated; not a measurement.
{"formula": "ZrPt5Si", "space_group": "P4/mmm", "property": "barrier to an atom's migration", "of": {"atom": "Pt", "mechanism": "interstitial", "path": "the easiest"}, "method": {"name": "r²SCAN in a supercell, on paths from nudged elastic bands in the learned potential PET-MAD", "program": "The DFT code, with UPET 0.3.1 and ASE 3.30 for the paths", "known_error": ""}, "notes": ["The barrier is the least energy, above the lowest form of one isolated interstitial, at which the hops that were found join into an endless path. The energy to make the interstitial, its binding to other defects, and zero-point motion are left out.", "The supercell has 56 atoms and repeats every 10.6 Å, with the crystal's lattice held. The interstitial is neutral, since the crystal is a metal.", "The potential's own figures, the hops' lengths and the size corrections come from structures that the learned potential PET-MAD relaxed and DFT didn't. The potential was trained on r²SCAN.", "Each energy has its own size correction, for the strain between the defect and its periodic copies, which the potential finds in a cell of 224 atoms.", "The search follows a limited number of forms and hops, and can miss a lower path.", "Fixed settings of the search for hops, unless a run says otherwise: BFGS relaxes the defect's forms to 0.015 eV/Å or for 150 steps, whichever comes first. Each hop is first relaxed halfway along, in up to 5 of the roomiest ways past the atoms in between. Only hops that may bear on a barrier, and a few more, get a band, by one of those ways. Another way gets one only if its middle lies below that band's top, so a lower way can be missed. A band starts with 5 to 9 images between its ends, and has springs of 1 eV/Å² and the improved tangent. FIRE moves it to 0.3 eV/Å or for 25 steps, and then, with its top image climbing and looser limits for the others, to 0.04 eV/Å or for 80 steps. A band that passes a resting place is split there. A top image that hasn't settled is then moved on its own, by BFGS. A hop is given up if its ends relax to other places, if over 0.12 eV/Å is left on its top image, or if an atom jumps over 2.2 Å between images. In a larger cell BFGS relaxes each form and saddle to 0.01 eV/Å or for 110 steps, with a saddle kept from moving along its unstable mode, or along its band if none is found. It counts as lost there if its fastest atom's distance to one of its 4 nearest neighbours changes by over 0.3 Å. Any band still running 120 minutes into the search is stopped, and so is any relaxation at 180 minutes.", "Fixed settings of the denser bands in PET-MAD: up to 12 hops that still have no saddle, and may decide the easiest path or the barrier that was asked for, get such bands from two starts, and keep the lower. Those have 7 to 35 images between their ends, whatever number the run has set, and springs of 5 eV/Å². FIRE moves them whole for up to 250 steps, and only then do their top images climb, by BFGS. They are given up 220 minutes into the search, and in this potential the search's other two limits on time are 180 minutes longer than usual.", "Fixed settings of DFT's correction of a hop: it takes up to 10 quasi-Newton steps, which start from the potential's force constants and move no atom over 0.2 Å. They end once the next is predicted to change the energy by under 0.02 eV, or 0.06 after the last that is allowed, and that change is added. A saddle whose first forces reach 0.15 eV/Å (rms) is also tested by a step off it, if any step is left.", "The values leave out spin–orbit coupling."], "caution": "Some of these results are doubtful; see the notes after them.", "structure": {"cell": {"a": 4.004, "c": 6.945}, "sites": [["Zr", "1a", 0, 0, 0], ["Pt", "1c", 0.5, 0.5, 0], ["Pt", "4i", 0, 0.5, 0.2909], ["Si", "1d", 0.5, 0.5, 0.5]], "relaxed_in": "r²SCAN", "starting_structure": "a guess, made by putting other elements into another crystal's structure, and relaxing or resizing it with learned potentials"}, "values": {"barrier_eV": 1.31, "path_crosses_the_crystal": "in the ab plane", "hops_calculated_in_DFT": [{"between": "two like interstitial sites", "atoms_move_by_Å": [2.36, 2.35], "saddle_above_the_lowest_form_eV": 1.31}], "neighbours_of_the_atom_that_moves_farthest": {"at_the_limiting_saddle": "2 Si at 2.47 Å and 7 Pt at 2.56 to 2.87 Å", "nearest_other_atom_there": "Zr at 2.92 Å", "nearest_Si_there_had_they_not_moved": "2.47 Å"}, "size_correction_in_the_barrier_eV": -0.12, "by_the_learned_potential_alone": {"barrier_eV": 0.96, "energies_along_the_limiting_hop_without_size_correction_eV": [0.0, 0.46, 1.01, 1.08, 1.0, 0.47, 0.0], "limiting_hop_bows_by_Å": 0.1}}, "ground_state": {"method": "r²SCAN", "program": "dft", "energy_above_hull_meV_per_atom": 0, "magnetic_order": "none"}, "notes_on_the_results": {"notes": ["As the potential relaxes it, without DFT, the interstitial is at (0.00, 0.00, 0.47), with 8 Pt at 2.59 to 2.68 Å, 4 Si at 2.88 Å and 1 Zr at 3.10 Å.", "As the potential relaxes it, the interstitial has equivalent places 0.4 Å apart, which the search counts as one. No saddle was sought for the step between them, so if the path needs that step, the barrier may be higher.", "On the potential's interstitial and saddle, r²SCAN found forces of 0.13 eV/Å (rms). Relaxing them in r²SCAN moved atoms by up to 0.05 Å. That took 1 step for the interstitial and 1 step for the saddle.", "Of 7 candidate hops, the potential has a finished band for 5. With no correction for the cell's size, it has the limiting hop's top at 1.08 eV. The lowest hops that this calculation left to the potential are one of 4.00 Å along a, with its top at 3.92 eV; one of 5.66 Å along ⟨110⟩, at 4.67 eV; one in which 2 atoms move, but not in step, by 4.64 and 2.35 Å, at 5.17 eV. Those with no finished band include one in which 2 atoms move, by 4.64 and 4.32 Å, whose roughly relaxed middle lies at 3.96 eV.", "Joining hops into one network in all three directions takes 4.31 eV without a size correction, by a calculation that rests partly on structures which only the potential relaxed.", "In the supercell the potential has 1.08 eV for the saddle that limits its own easiest path, and on the same structures, with no atom moved, a second potential, PET-OMat, has 1.41 eV."]}, "run_times": {"this_property": ["The learned potential PET-MAD, relaxations and nudged elastic bands for an interstitial's hops, then single points of the smaller cell in PET-OMat (57 atoms, at least 5 paths, minima and saddles relaxed again with 225 atoms): 13 min on 16 vCPUs (Intel Xeon).", "The learned potential PET-MAD, finite-difference Hessian to precondition DFT's steps, 2 runs (57 atoms): 56 to 59 s each on 4 vCPUs (AMD EPYC).", "r²SCAN single point, 4 runs (57 atoms, 75 k-points): 38 to 59 s each on 16 vCPUs, summing to 3.1 min.", "Together these used 4.5 vCPU-hours."]}}